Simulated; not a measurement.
{"material": "monolayer GeS on Mo(110)", "family": "contacts to monolayer semiconductors", "design": {"channel": "GeS", "contact": "Mo", "face": null}, "system": "monolayer GeS on Mo(110)", "channel": "GeS", "contact": "Mo", "contact_structure": "bcc", "contact_face": "(110)", "method": "One unstrained sheet on a slab of the contact, relaxed in r²SCAN+rVV10 by our DFT code, with 0.1 eV of Gaussian smearing, from a structure that the learned potential PET-MAD had chosen and relaxed. The Fermi level and the electrostatic potential are from r²SCAN+rVV10 single points in our DFT code. The work of separation is from r²SCAN+rVV10 single points on the whole and its two parts, in our DFT code. The free sheet's HSE06 band edges, from our DFT code, with corrections for spin–orbit coupling and the k-mesh from r²SCAN+rVV10 in VASP 6.6.1 (our patched build), are placed by the electrostatic potential at the sheet's innermost atoms. The values are the cells' weighted mean. The sheet can shift the work function even of this contact's underside, so that is taken from a single point on each bare slab, with the contact's atoms left in place, in r²SCAN+rVV10 in our DFT code. The change in the vacuum level is counted from that bare underside too, so it includes any change that the sheet makes by moving the contact's top atoms.", "check_against_measurements": {"summary": "Against published spectra of 18 monolayers on clean conductors (such as those of Bruix et al.), hole barriers were 0.20 eV off (root mean square, and 0.64 at worst), and the change from one channel to another 0.13 eV off, while three monolayer transistors' electron barriers (Xing et al. and Liu et al.) were 0.16 to 0.63 eV under the calculated ones. The change from one contact to another is much less sure: in those spectra it was 0.23 eV off, no better than predicting no change (0.20), and in devices, mostly of thicker flakes that were calculated as one sheet, it was 0.34 eV off against 0.42, a gain that rests on one laboratory's series, with only 5 of 14 large calculated changes measured at half their size or more. One more measured contact gave no result, as its relaxation didn't settle. A later comparison, with one spectrum each of MoSSe, WSSe, PtTe₂, phosphorene, arsenene and PbI₂ (such as that of Sakano et al.), was worse: their hole barriers were 0.38 eV off (0.73 for phosphorene), and a change of channel 0.41 eV, against 0.73 for predicting none. Beyond those, only the dichalcogenides of Mo and W, PtSe₂, InSe and GaSe were compared. The other properties, the metallic compounds and most of the other contacts weren't.", "properties": {"electron barrier": {"bar": "missed, with an error of 0.23 eV in a change of contact in spectra, against 0.20 for predicting no change, though it met the bar in devices and, over all the spectra, for a change of channel", "least_change_taken_as_resolved": "0.45 eV"}, "hole barrier": {"bar": "missed, with an error of 0.23 eV in a change of contact in spectra, against 0.20 for predicting no change, though it met the bar in devices and, over all the spectra, for a change of channel", "least_change_taken_as_resolved": "0.45 eV"}}, "failed": {"a barrier's change between two contacts, against spectra": "an error in a change of 0.23 eV, against a bar of 0.40 and 0.20 for predicting no change, though it beat that against devices"}}, "limits": "This is an ideal, clean and static contact to an undoped sheet, unlike a metal that is evaporated straight onto one. The free sheet's edges are moved rigidly, which leaves out the contact's screening of the gap and the mixing of their states. Barriers read from transistors can be far lower. Only pure Fe, Co and Ni have spin, and no charge density wave is looked for, though a contact's free top layer can relax into one. A thin slab's work function and the change in its vacuum level swing with its thickness, and the sheet can settle differently on each slab. Here the two slabs' changes are 0.08 eV apart (1.8% of the work function).", "caution": "Some of these results are doubtful; see the notes after them.", "definitions": "The electron barrier is the sheet's conduction edge less the Fermi level, and the hole barrier the Fermi level less its valence edge. The spacing is between the two facing planes of atoms. Each element of the sheet's lower face counts as a plane of its own, and the spacing is to the mean height of whichever lies lower. The work of separation parts the two without letting either relax.", "free_sheet": {"structure": "puckered", "lattice_A": [3.532, 4.607], "ionisation_energy_eV": 5.555, "electron_affinity_eV": 3.155}, "values": {"electron_barrier_eV": 1.034, "hole_barrier_eV": 1.366, "work_function_of_slab_underside_eV": 4.713, "vacuum_level_change_on_adding_sheet_eV": -0.277, "rigid_work_of_separation_J_per_m2": 4.971, "spacing_between_outer_planes_A": 1.922}, "cells": [{"contact_thickness": "4 planes", "contact_strains": [0.0435, -0.0435], "area_A2": 97.64, "weight": 0.5, "values": {"electron_barrier_eV": 1.024, "hole_barrier_eV": 1.375, "work_function_of_slab_underside_eV": 4.747, "vacuum_level_change_on_adding_sheet_eV": -0.319, "rigid_work_of_separation_J_per_m2": 4.969, "spacing_between_outer_planes_A": 1.921}, "largest_force_eV_per_A": 0.072, "structure_from_learned_potential": {"cell_A": [[7.065, 4.607, 0.0], [-7.065, 9.213, 0.0], [0.0, 0.0, 25.923]], "symbols": ["Ge", "Ge", "S", "S", "Ge", "Ge", "S", "S", "Ge", "Ge", "S", "S", "Ge", "Ge", "S", "S", "Ge", "Ge", "S", "S", "Ge", "Ge", "S", "S", "Mo", "Mo", "Mo", "Mo", "Mo", "Mo", "Mo", "Mo", "Mo", "Mo", "Mo", "Mo", "Mo", "Mo", "Mo", "Mo", "Mo", "Mo", "Mo", "Mo", "Mo", "Mo", "Mo", "Mo", "Mo", "Mo", "Mo", "Mo", "Mo", "Mo", "Mo", "Mo", "Mo", "Mo", "Mo", "Mo", "Mo", "Mo", "Mo", "Mo", "Mo", "Mo", "Mo", "Mo", "Mo", "Mo", "Mo", "Mo", "Mo", "Mo", "Mo", "Mo", "Mo", "Mo", "Mo", "Mo"], "positions_A": [[-4.624, 17.028, 15.975], [-2.799, 18.887, 18.855], [-4.5, 17.173, 18.475], [-2.698, 19.191, 16.151], [-4.591, 20.557, 15.878], [-2.63, 23.476, 18.037], [-4.453, 21.995, 18.017], [-2.305, 23.828, 15.469], [-1.494, 13.029, 15.384], [1.006, 14.514, 17.498], [-0.878, 12.945, 17.556], [1.475, 14.045, 15.176], [-0.493, 16.81, 15.743], [0.727, 19.022, 18.468], [-0.952, 17.518, 18.923], [0.879, 19.839, 15.795], [-1.325, 21.027, 15.746], [0.67, 23.236, 18.631], [-1.052, 21.677, 18.194], [0.825, 23.639, 16.209], [2.603, 17.204, 15.484], [4.472, 19.142, 18.288], [2.682, 17.571, 17.738], [4.539, 20.326, 16.209], [5.0, 6.237, 13.738], [4.012, 3.68, 13.454], [2.99, 7.907, 13.438], [1.951, 5.237, 13.656], [0.971, 2.598, 13.592], [-0.085, -0.006, 13.452], [1.013, 9.551, 13.624], [0.032, 6.914, 13.528], [-1.043, 4.251, 13.534], [-1.037, 11.136, 13.661], [-1.99, 8.498, 13.621], [-3.021, 5.919, 13.574], [-3.919, 10.345, 13.721], [-5.03, 7.629, 13.575], [-0.505, 2.139, 11.383], [5.551, 4.113, 11.383], [-2.523, 3.784, 11.383], [3.532, 5.758, 11.383], [2.523, 3.126, 11.383], [-5.551, 9.707, 11.383], [2.523, 10.036, 11.383], [1.514, 7.404, 11.383], [0.505, 4.771, 11.383], [0.505, 11.681, 11.383], [-0.505, 9.049, 11.383], [-1.514, 6.416, 11.383], [-2.523, 10.694, 11.383], [-3.532, 8.062, 11.383], [1.009, 2.632, 9.136], [7.065, 4.607, 9.136], [-1.009, 4.278, 9.136], [5.046, 6.252, 9.136], [4.037, 3.62, 9.136], [-4.037, 10.201, 9.136], [-3.028, 5.923, 9.136], [3.028, 7.897, 9.136], [2.019, 5.265, 9.136], [-5.046, 7.568, 9.136], [1.009, 9.542, 9.136], [0.0, 6.91, 9.136], [-1.009, 11.188, 9.136], [-2.019, 8.555, 9.136], [2.523, 3.126, 7.0], [-5.551, 9.707, 7.0], [0.505, 4.771, 7.0], [-0.505, 2.139, 7.0], [5.551, 4.113, 7.0], [-2.523, 10.694, 7.0], [-1.514, 6.416, 7.0], [-2.523, 3.784, 7.0], [3.532, 5.758, 7.0], [-3.532, 8.062, 7.0], [2.523, 10.036, 7.0], [1.514, 7.404, 7.0], [0.505, 11.681, 7.0], [-0.505, 9.049, 7.0]]}, "structure_after_dft": {"cell_A": [[7.065, 4.607, 0.0], [-7.065, 9.213, 0.0], [0.0, 0.0, 25.923]], "symbols": ["Ge", "Ge", "S", "S", "Ge", "Ge", "S", "S", "Ge", "Ge", "S", "S", "Ge", "Ge", "S", "S", "Ge", "Ge", "S", "S", "Ge", "Ge", "S", "S", "Mo", "Mo", "Mo", "Mo", "Mo", "Mo", "Mo", "Mo", "Mo", "Mo", "Mo", "Mo", "Mo", "Mo", "Mo", "Mo", "Mo", "Mo", "Mo", "Mo", "Mo", "Mo", "Mo", "Mo", "Mo", "Mo", "Mo", "Mo", "Mo", "Mo", "Mo", "Mo", "Mo", "Mo", "Mo", "Mo", "Mo", "Mo", "Mo", "Mo", "Mo", "Mo", "Mo", "Mo", "Mo", "Mo", "Mo", "Mo", "Mo", "Mo", "Mo", "Mo", "Mo", "Mo", "Mo", "Mo"], "positions_A": [[-5.844, 17.34, 15.882], [-2.931, 19.505, 19.249], [-4.795, 18.274, 19.196], [-2.82, 18.392, 15.511], [-4.303, 20.534, 15.819], [-2.878, 23.545, 18.047], [-3.917, 21.339, 17.942], [-2.283, 23.722, 15.475], [-1.588, 13.165, 15.446], [0.119, 15.447, 17.868], [-1.585, 13.666, 17.681], [1.656, 13.598, 15.422], [-0.356, 15.972, 15.472], [0.236, 19.042, 18.06], [-1.188, 17.336, 18.57], [0.222, 19.138, 15.376], [-1.208, 21.074, 15.962], [0.48, 24.337, 18.805], [-1.013, 22.599, 18.914], [0.681, 24.226, 16.065], [2.507, 16.949, 15.436], [3.513, 19.639, 17.877], [2.245, 17.628, 17.646], [3.389, 20.065, 15.405], [4.987, 6.13, 13.649], [4.045, 3.56, 13.448], [3.017, 7.988, 13.819], [2.041, 5.209, 13.734], [1.02, 2.627, 13.445], [0.075, 0.018, 13.62], [0.993, 9.588, 13.546], [0.04, 6.978, 13.574], [-1.094, 4.207, 13.732], [-1.068, 11.131, 13.732], [-1.989, 8.489, 13.558], [-3.037, 5.986, 13.555], [-4.056, 10.173, 13.824], [-5.008, 7.554, 13.462], [-0.505, 2.139, 11.38], [5.551, 4.113, 11.38], [-2.523, 3.784, 11.38], [3.532, 5.758, 11.38], [2.523, 3.126, 11.38], [-5.551, 9.707, 11.38], [2.523, 10.036, 11.38], [1.514, 7.404, 11.38], [0.505, 4.771, 11.38], [0.505, 11.681, 11.38], [-0.505, 9.049, 11.38], [-1.514, 6.416, 11.38], [-2.523, 10.694, 11.38], [-3.532, 8.062, 11.38], [1.009, 2.632, 9.147], [7.065, 4.607, 9.147], [-1.009, 4.278, 9.147], [5.046, 6.252, 9.147], [4.037, 3.62, 9.147], [-4.037, 10.201, 9.147], [-3.028, 5.923, 9.147], [3.028, 7.897, 9.147], [2.019, 5.265, 9.147], [-5.046, 7.568, 9.147], [1.009, 9.542, 9.147], [0.0, 6.91, 9.147], [-1.009, 11.188, 9.147], [-2.019, 8.555, 9.147], [2.523, 3.126, 7.019], [-5.551, 9.707, 7.019], [0.505, 4.771, 7.019], [-0.505, 2.139, 7.019], [5.551, 4.113, 7.019], [-2.523, 10.694, 7.019], [-1.514, 6.416, 7.019], [-2.523, 3.784, 7.019], [3.532, 5.758, 7.019], [-3.532, 8.062, 7.019], [2.523, 10.036, 7.019], [1.514, 7.404, 7.019], [0.505, 11.681, 7.019], [-0.505, 9.049, 7.019]]}}, {"contact_thickness": "5 planes", "contact_strains": [0.0435, -0.0435], "area_A2": 97.64, "weight": 0.5, "values": {"electron_barrier_eV": 1.043, "hole_barrier_eV": 1.356, "work_function_of_slab_underside_eV": 4.679, "vacuum_level_change_on_adding_sheet_eV": -0.234, "rigid_work_of_separation_J_per_m2": 4.974, "spacing_between_outer_planes_A": 1.923}, "largest_force_eV_per_A": 0.035, "structure_from_learned_potential": {"cell_A": [[7.065, 4.607, 0.0], [-7.065, 9.213, 0.0], [0.0, 0.0, 28.053]], "symbols": ["Ge", "Ge", "S", "S", "Ge", "Ge", "S", "S", "Ge", "Ge", "S", "S", "Ge", "Ge", "S", "S", "Ge", "Ge", "S", "S", "Ge", "Ge", "S", "S", "Mo", "Mo", "Mo", "Mo", "Mo", "Mo", "Mo", "Mo", "Mo", "Mo", "Mo", "Mo", "Mo", "Mo", "Mo", "Mo", "Mo", "Mo", "Mo", "Mo", "Mo", "Mo", "Mo", "Mo", "Mo", "Mo", "Mo", "Mo", "Mo", "Mo", "Mo", "Mo", "Mo", "Mo", "Mo", "Mo", "Mo", "Mo", "Mo", "Mo", "Mo", "Mo", "Mo", "Mo", "Mo", "Mo", "Mo", "Mo", "Mo", "Mo", "Mo", "Mo", "Mo", "Mo", "Mo", "Mo", "Mo", "Mo", "Mo", "Mo", "Mo", "Mo", "Mo", "Mo", "Mo", "Mo", "Mo", "Mo", "Mo", "Mo"], "positions_A": [[-5.427, 10.23, 18.065], [-3.014, 12.311, 20.949], [-4.874, 10.97, 20.681], [-2.892, 12.47, 18.453], [-4.527, 14.205, 18.217], [-2.86, 16.574, 20.277], [-4.578, 14.975, 20.349], [-2.444, 16.907, 17.737], [-1.592, 6.456, 17.636], [0.14, 8.847, 19.972], [-1.349, 6.875, 19.824], [1.347, 7.536, 17.545], [-0.668, 9.825, 17.832], [0.585, 12.189, 20.67], [-1.082, 10.637, 21.054], [0.522, 12.689, 17.933], [-1.413, 14.145, 17.976], [0.301, 16.986, 20.55], [-1.052, 15.02, 20.246], [0.556, 17.587, 18.099], [2.548, 10.358, 17.662], [3.753, 12.743, 20.227], [2.434, 10.728, 19.912], [3.844, 13.88, 17.982], [5.064, 6.236, 15.851], [4.029, 3.598, 15.804], [3.123, 8.043, 15.943], [2.082, 5.299, 15.737], [1.052, 2.572, 15.904], [0.007, 0.027, 15.724], [0.986, 9.509, 15.818], [0.033, 6.896, 15.71], [-0.986, 4.324, 16.169], [-1.005, 11.211, 15.737], [-2.028, 8.513, 15.918], [-3.047, 5.968, 15.678], [-4.011, 10.212, 15.734], [-5.127, 7.546, 15.826], [-0.505, 2.139, 13.613], [5.551, 4.113, 13.613], [-2.523, 3.784, 13.613], [3.532, 5.758, 13.613], [2.523, 3.126, 13.613], [-5.551, 9.707, 13.613], [2.523, 10.036, 13.613], [1.514, 7.404, 13.613], [0.505, 4.771, 13.613], [0.505, 11.681, 13.613], [-0.505, 9.049, 13.613], [-1.514, 6.416, 13.613], [-2.523, 10.694, 13.613], [-3.532, 8.062, 13.613], [1.009, 2.632, 11.374], [7.065, 4.607, 11.374], [-1.009, 4.278, 11.374], [5.046, 6.252, 11.374], [4.037, 3.62, 11.374], [-4.037, 10.201, 11.374], [-3.028, 5.923, 11.374], [3.028, 7.897, 11.374], [2.019, 5.265, 11.374], [-5.046, 7.568, 11.374], [1.009, 9.542, 11.374], [0.0, 6.91, 11.374], [-1.009, 11.188, 11.374], [-2.019, 8.555, 11.374], [2.523, 3.126, 9.135], [-5.551, 9.707, 9.135], [0.505, 4.771, 9.135], [-0.505, 2.139, 9.135], [5.551, 4.113, 9.135], [-2.523, 10.694, 9.135], [-1.514, 6.416, 9.135], [-2.523, 3.784, 9.135], [3.532, 5.758, 9.135], [-3.532, 8.062, 9.135], [2.523, 10.036, 9.135], [1.514, 7.404, 9.135], [0.505, 11.681, 9.135], [-0.505, 9.049, 9.135], [4.037, 3.62, 7.0], [-4.037, 10.201, 7.0], [2.019, 5.265, 7.0], [1.009, 2.632, 7.0], [7.065, 4.607, 7.0], [-1.009, 11.188, 7.0], [0.0, 6.91, 7.0], [-1.009, 4.278, 7.0], [5.046, 6.252, 7.0], [-2.019, 8.555, 7.0], [-3.028, 5.923, 7.0], [3.028, 7.897, 7.0], [-5.046, 7.568, 7.0], [1.009, 9.542, 7.0]]}, "structure_after_dft": {"cell_A": [[7.065, 4.607, 0.0], [-7.065, 9.213, 0.0], [0.0, 0.0, 28.053]], "symbols": ["Ge", "Ge", "S", "S", "Ge", "Ge", "S", "S", "Ge", "Ge", "S", "S", "Ge", "Ge", "S", "S", "Ge", "Ge", "S", "S", "Ge", "Ge", "S", "S", "Mo", "Mo", "Mo", "Mo", "Mo", "Mo", "Mo", "Mo", "Mo", "Mo", "Mo", "Mo", "Mo", "Mo", "Mo", "Mo", "Mo", "Mo", "Mo", "Mo", "Mo", "Mo", "Mo", "Mo", "Mo", "Mo", "Mo", "Mo", "Mo", "Mo", "Mo", "Mo", "Mo", "Mo", "Mo", "Mo", "Mo", "Mo", "Mo", "Mo", "Mo", "Mo", "Mo", "Mo", "Mo", "Mo", "Mo", "Mo", "Mo", "Mo", "Mo", "Mo", "Mo", "Mo", "Mo", "Mo", "Mo", "Mo", "Mo", "Mo", "Mo", "Mo", "Mo", "Mo", "Mo", "Mo", "Mo", "Mo", "Mo", "Mo"], "positions_A": [[-5.829, 10.405, 18.099], [-2.935, 12.48, 21.623], [-4.818, 11.265, 21.442], [-2.81, 11.472, 17.708], [-4.311, 13.615, 18.043], [-2.88, 16.54, 20.292], [-3.838, 14.307, 20.178], [-2.282, 16.81, 17.686], [-1.602, 6.242, 17.672], [0.036, 8.628, 20.105], [-1.59, 6.783, 19.901], [1.649, 6.675, 17.661], [-0.364, 9.084, 17.684], [0.261, 12.241, 20.221], [-1.254, 10.596, 20.756], [0.225, 12.237, 17.579], [-1.237, 14.181, 18.136], [0.512, 17.373, 21.076], [-1.003, 15.647, 21.19], [0.681, 17.291, 18.296], [2.503, 10.037, 17.654], [3.494, 12.737, 20.093], [2.222, 10.736, 19.867], [3.39, 13.16, 17.617], [5.072, 6.188, 15.76], [4.029, 3.691, 15.777], [2.99, 7.854, 16.041], [2.052, 5.244, 15.676], [0.991, 2.679, 15.767], [0.042, 0.078, 15.78], [1.02, 9.528, 15.658], [0.061, 6.917, 15.85], [-1.074, 4.21, 15.94], [-1.073, 11.119, 15.946], [-2.079, 8.43, 15.868], [-3.023, 5.856, 15.662], [-4.039, 10.297, 16.012], [-5.021, 7.509, 15.953], [-0.505, 2.139, 13.59], [5.551, 4.113, 13.59], [-2.523, 3.784, 13.59], [3.532, 5.758, 13.59], [2.523, 3.126, 13.59], [-5.551, 9.707, 13.59], [2.523, 10.036, 13.59], [1.514, 7.404, 13.59], [0.505, 4.771, 13.59], [0.505, 11.681, 13.59], [-0.505, 9.049, 13.59], [-1.514, 6.416, 13.59], [-2.523, 10.694, 13.59], [-3.532, 8.062, 13.59], [1.009, 2.632, 11.364], [7.065, 4.607, 11.364], [-1.009, 4.278, 11.364], [5.046, 6.252, 11.364], [4.037, 3.62, 11.364], [-4.037, 10.201, 11.364], [-3.028, 5.923, 11.364], [3.028, 7.897, 11.364], [2.019, 5.265, 11.364], [-5.046, 7.568, 11.364], [1.009, 9.542, 11.364], [0.0, 6.91, 11.364], [-1.009, 11.188, 11.364], [-2.019, 8.555, 11.364], [2.523, 3.126, 9.128], [-5.551, 9.707, 9.128], [0.505, 4.771, 9.128], [-0.505, 2.139, 9.128], [5.551, 4.113, 9.128], [-2.523, 10.694, 9.128], [-1.514, 6.416, 9.128], [-2.523, 3.784, 9.128], [3.532, 5.758, 9.128], [-3.532, 8.062, 9.128], [2.523, 10.036, 9.128], [1.514, 7.404, 9.128], [0.505, 11.681, 9.128], [-0.505, 9.049, 9.128], [4.037, 3.62, 6.995], [-4.037, 10.201, 6.995], [2.019, 5.265, 6.995], [1.009, 2.632, 6.995], [7.065, 4.607, 6.995], [-1.009, 11.188, 6.995], [0.0, 6.91, 6.995], [-1.009, 4.278, 6.995], [5.046, 6.252, 6.995], [-2.019, 8.555, 6.995], [-3.028, 5.923, 6.995], [3.028, 7.897, 6.995], [-5.046, 7.568, 6.995], [1.009, 9.542, 6.995]]}}], "notes_on_the_results": {"notes": ["in the first cell, the atoms of the sheet's lowest plane lie from 1.76 to 2.44 Å over the contact's top plane, and the barriers are means over places that differ by up to 0.59 eV", "in the second cell, the atoms of the sheet's lowest plane lie from 1.74 to 2.46 Å over the contact's top plane, and the barriers are means over places that differ by up to 0.65 eV", "a bond in the sheet has changed by over 10%, so the barriers only say where the free sheet's edges would lie"]}, "run_times": ["starting structure from the learned potential PET-MAD, 2 runs (80 to 94 atoms): 97 to 101 s each on 16 vCPUs (AMD EPYC).", "r²SCAN+rVV10 relaxation in our DFT code, 4 runs (80 to 94 atoms): 1,316 to 5,164 s each on 16 vCPUs (AMD EPYC, Intel Xeon).", "r²SCAN+rVV10 single point in our DFT code, 2 runs (80 to 94 atoms): 85 to 124 s each on 60 vCPUs (AMD EPYC).", "r²SCAN+rVV10 single points on the whole and its two parts in our DFT code, 2 runs (80 to 94 atoms): 230 to 251 s each on 16 vCPUs (AMD EPYC, Intel Xeon).", "single point in r²SCAN+rVV10, in our DFT code, 2 runs (56 to 70 atoms): 67 to 95 s each on 16 vCPUs (AMD EPYC)."]}